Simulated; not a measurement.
{"formula": "Y3(SeO3)4F", "space_group": "P6_3", "property": "band gap", "method": {"name": "HSE06, without phonons or spin–orbit coupling, but for the values that name the coupling", "program": "dft"}, "values": {"band_gap_eV": 6.21, "gap_type": "indirect, but nearly direct", "valence_top_at": "M", "conduction_bottom_at": "Γ", "least_direct_gap_eV": 6.23, "least_direct_gap_at": "Γ", "band_gap_with_spin_orbit_eV": 6.18}, "structure": {"cell": {"a": 10.061, "c": 7.198}, "sites": [["Y", "6c", 0.0704, 0.5249, 0], ["Se", "2b", "1/3", "2/3", 0.594], ["Se", "6c", 0.1371, 0.3013, 0.277], ["O", "6c", 0.0879, 0.4423, 0.2959], ["O", "6c", 0.0834, 0.7229, 0.435], ["O", "6c", 0.1315, 0.769, 0.071], ["O", "6c", 0.1607, 0.5454, 0.6988], ["F", "2b", "1/3", "2/3", 0.0298]], "relaxed_in": "r²SCAN", "starting_structure": "a guess, made by putting other elements into another crystal's structure, and relaxing or resizing it with learned potentials"}, "ground_state": {"method": "r²SCAN", "program": "dft", "energy_above_hull_meV_per_atom": 0, "band_gap_eV": 5.23, "magnetic_order": "none"}, "notes_on_the_results": {"notes": ["The gap with spin–orbit coupling is HSE06's, less the 0.03 eV that the coupling takes from the gap in r²SCAN on this structure."], "on_the_method": {"known_error": "In our tests on 19 crystals other than halides to which it gave over 6 eV, HSE06 missed the measured gap, mostly an edge of absorption, by 0.65 eV on average, and was usually too narrow."}}, "run_times": {"this_property": ["HSE06 single point with band energies (40 atoms, 12 k-points, bands at 5 k-points): 90 s on 16 vCPUs (AMD EPYC).", "r²SCAN+SOC single point with band energies (40 atoms, 36 k-points, with a search for the band edges over many further k-points): 2.9 min on 16 vCPUs (AMD EPYC).", "Together these used 70 vCPU-minutes.", "Of these, the runs added for a study of the band edges with spin–orbit coupling (methods run: r²SCAN+SOC) used 46 vCPU-minutes.", "A calculation may also rest on runs that weren't added for it."]}}